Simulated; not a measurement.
{"formula": "LiTaSiO5", "space_group": "C2/c", "property": "effective masses", "method": {"name": "r²SCAN without spin–orbit coupling or phonons, as the bare bands' conductivity masses, averaged over each edge's carriers at 300 K", "program": "The DFT code and BoltzTraP2 26.3.1", "known_error": "We have no test on bands as narrow as its holes', whose masses depend strongly on the functional, and whose real carriers often hop as small polarons, while in our tests the electrons' masses of 12 semiconductors were 8% off HSE06's."}, "notes": ["A carrier's mass is the harmonic mean over directions.", "The distance to the next band is the least at one k-point, among the states within 0.1 eV of the edge.", "Spin–orbit coupling on its heavy atoms can change the masses markedly.", "Coordinates of k are in the reciprocal axes of the conventional cell.", "The remaining notes are on the crystal's structure and ground state.", "In a wide-gap oxide of Ti, V, Nb, Ta, Mo or W, the gap in r²SCAN is typically 0 to 15% below the measured edge of absorption, by our tests."], "values": {"electron_mass_mₑ": 1.3, "electron_masses_by_direction_mₑ": {"at 4° from c": 0.63, "at 4° from the normal to the bc plane": 1.6, "along b": 21}, "electron_density_of_states_mass_mₑ": 3.2, "effective_density_of_conduction_states_at_300_K_per_cm3": 1.4e+20, "conduction_bottom_at": "zone-boundary point k = (0.5, 0.5, 0)", "distance_to_the_next_conduction_band_eV": 0.26, "hole_mass_mₑ": 3.3, "hole_masses_by_direction_mₑ": {"at 3° from the normal to the bc plane": 1.9, "at 3° from c": 4.2, "along b": 6.8}, "hole_density_of_states_mass_mₑ": 7.9, "effective_density_of_valence_states_at_300_K_per_cm3": 5.6e+20, "valence_top_at": "zone-boundary point k = (0.5, 0.5, 0)", "distance_to_the_next_valence_band_eV": 0.15}, "structure": {"cell": {"a": 7.423, "b": 7.949, "c": 7.421, "beta": 119.16}, "sites": [["Li", "4e", 0, 0.3166, 0.25], ["Ta", "4a", 0, 0, 0], ["Si", "4e", 0, 0.6422, 0.25], ["O", "4e", 0, 0.0761, 0.25], ["O", "8f", 0.0137, 0.2391, 0.5786], ["O", "8f", 0.1933, 0.488, 0.8542]], "relaxed_in": "r²SCAN", "starting_structure": "a calculated one from the Materials Cloud three-dimensional crystals database, as copied in the data set Massive Atomic Diversity"}, "ground_state": {"method": "r²SCAN", "program": "dft", "energy_above_hull_meV_per_atom": 6, "magnetic_order": "none"}, "notes_on_the_results": {"notes": ["The remaining notes are on the crystal's structure and ground state.", "The crystal lies 6 meV per atom above another structure of this formula, a measured one (COD 1534486) in space group P2_1/c."]}, "run_times": {"this_property": ["r²SCAN single point with band energies, 5 runs (16 atoms, 45 k-points): from 12 s (bands at 88 k-points) to 18 s (bands at 320 k-points) on 16 vCPUs, summing to 72 s.", "r²SCAN single point with band energies (16 atoms, 45 k-points, bands at 1 k-point): 7 s on 4 vCPUs (AMD EPYC).", "BoltzTraP2, band interpolation and Boltzmann transport (16 atoms, 6 bands, 613 irreducible k-points): 7 s on 4 vCPUs (AMD EPYC).", "Together these used 20 vCPU-minutes."]}}